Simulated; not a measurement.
{"fragment": "SiCl3CH3", "formula": "SiCH3Cl3", "face": "IrSi(011)", "about": "Part of a network of reactions for the thermal atomic layer deposition of IrSi on itself. The slab was cut from the crystal at rev-vdW-DF2's lattice (a = 5.556, b = 3.295, c = 6.265 Å), and is 7.4 Å thick, with its lowest 50% of atoms held and Si outermost. In rev-vdW-DF2 it had the lowest surface energy, by only 1 to 3%, of 38 endings of 9 low-index faces that aren't polar, each in its smallest cell, at chemical potentials midway between those of the film's equilibria with its two neighbouring solids. In rev-vdW-DF2's tests of this slab with Cl, CO and an adatom, a finer k-mesh than the energies' moved an energy of adsorption by up to 0.03 eV (1.6%), and more held layers by 0.07 eV (4.1%), where the percentages are of those energies' mean size.", "method": "Plane-wave PAW DFT. rev-vdW-DF2 made the structures and vibrations, from starts that learned potentials proposed, and r²SCAN+rVV10, optB88-vdW and RPBE are single points on those structures. optB88-vdW is close kin to rev-vdW-DF2, so their agreement shows little, and RPBE has no dispersion, so it binds large fragments too weakly. A star marks what is adsorbed. Each fragment is alone in its cell on a clean face, where a film that grows is crowded and rough. Energies are electronic, with no zero-point energy unless they say so. The slab is Ir48Si48, with its lowest 48 atoms held, in a cell of 1.57 nm² by 25 Å, with a dipole correction. Its k-mesh is 2×2 shifted for structures and 2×2 shifted for energies, which are extrapolated from a Gaussian smearing of 0.2 eV. Each energy had a search for lower electronic states. rev-vdW-DF2's also tested for a magnet, and the other methods have spin only where it found one. Free molecules and solids were relaxed in rev-vdW-DF2 too, in cells and meshes of their own, and each method has one cutoff for them and the slab. Atoms count as bonded within 1.22 times the sum of their covalent radii plus 0.1 Å, and hollows of different stacking aren't told apart. Wavenumbers are with the slab held still, so by the reduced mass the stretch of a bond to one of its atoms is too low, by up to about half where that atom is much the lighter.", "search": "The learned potential PET-MAD relaxed 112 starts, which were made by bringing the free molecule down onto the face, so a form that lies behind a barrier isn't among them. It then tried 96 changes to the lowest. Another learned potential relaxed 144 more starts. DFT relaxed 5 of the proposed structures.", "known_errors": ["Against 9 binding energies of H, O and small molecules on Ru, Rh and Ir, derived from measurements, the mean absolute error was 0.33 eV (29% of the mean size) in rev-vdW-DF2, 0.49 (43%) in r²SCAN+rVV10, 0.33 (29%) in optB88-vdW and 0.29 (25%) in RPBE. In rev-vdW-DF2, all of them were too strong. RPBE's error is mostly that of NH₃ and two alkanes, which it binds too weakly or not at all. In rev-vdW-DF2, 7 differences between them of over 0.2 eV (0.61 on average) were 25% off, and 100% had the right sign. So rev-vdW-DF2 missed our pass mark (0.2 eV and 25%, with differences under 50% off and 85% right in sign). Trends between faces are barely tested. No measured case had a halogen, a precursor or a large ligand, or was on Mo or a compound.", "A random 75 early fragments were searched again, about three times as hard and from another seed. In rev-vdW-DF2 that found a state over 0.1 eV lower (3% of a mean formation energy) in 6 of them, by at most 0.8 eV. The larger ones among them had had about 50 to 65 starts on PET-MAD, where later ones have 112."], "adsorption_energy_eV": {"reaction": "SiCl3CH3(g) → SiCl3CH3*", "rev-vdW-DF2": -0.48, "r²SCAN+rVV10": -0.57, "optB88-vdW": -0.58, "RPBE": 0.27, "range": "0.85 eV, 179% of their mean size (0.10 eV without RPBE)", "signs": "differ, but only by RPBE's"}, "formation_energy_eV": {"reaction": "CH4(g) + SiH4(g) + 3 HCl(g) → SiCl3CH3* + 4 H2(g)", "rev-vdW-DF2": -2.86, "r²SCAN+rVV10": -3.06, "optB88-vdW": -3.04, "RPBE": -1.69, "range": "1.37 eV, 51% of their mean size (0.20 eV without RPBE)", "signs": "agree"}, "desorption": {"about": "Whole, by detailed balance with an ideal gas, assuming that every collision sticks with no barrier, on 15 sites a nm². It may react sooner. The adsorbate's atoms vibrate harmonically on a rigid slab, with imaginary modes and those under 50 cm⁻¹ raised to that, which understates the entropy of what is loosely bound.", "°C": [200, 300, 400], "rev-vdW-DF2_zero_point_change_on_adsorbing_eV": 0.01, "free_energy_of_adsorption_at_10_Pa_eV": {"rev-vdW-DF2": [0.72, 0.96, 1.19], "r²SCAN+rVV10": [0.63, 0.87, 1.1], "optB88-vdW": [0.62, 0.86, 1.1]}, "log10_rate_constant_per_s": {"rev-vdW-DF2": [11.5, 12.2, 12.7], "r²SCAN+rVV10": [10.6, 11.4, 12.0], "optB88-vdW": [10.5, 11.3, 11.9], "range": [1.0, 0.9, 0.8]}, "unbound_at_this_structure_or_too_weakly_bound_for_a_rate_in": ["RPBE"]}, "in_rev-vdW-DF2": {"bonded": "no bond to the slab", "bonds_to_the_slab_Å": "none, and the nearest contact is 2.92 Å", "own_bonds_Å": {"C1–H2": 1.1, "C1–H3": 1.1, "C1–H4": 1.1, "C1–Si5": 1.84, "Si5–Cl6": 2.06, "Si5–Cl7": 2.07, "Si5–Cl8": 2.05}, "bader_charge_e": -0.01, "bader_charges_e": {"C1": -0.76, "H2": 0.04, "H3": 0.04, "H4": 0.05, "Si5": 2.82, "Cl6": -0.74, "Cl7": -0.73, "Cl8": -0.73}, "work_function_eV": {"clean": 4.95, "with_it": 4.83}, "largest_move_of_a_slab_atom_Å": 0.02, "wavenumbers_cm-1": "16 20 27 36 39 44 149 151 162 207 209 219 420 524 554 739 789 798 1241 1380 1388 2922 3005 3034", "structure_Å": "C1 0.00 0.00 3.06; H2 0.63 -0.86 3.31; H3 0.41 0.90 3.55; H4 0.02 0.15 1.97; Si5 -1.73 -0.29 3.62; Cl6 -2.54 -1.98 2.76; Cl7 -2.93 1.32 3.09; Cl8 -1.85 -0.50 5.66"}, "run_times": ["a search for a fragment's poses with the learned potential PET-MAD (104 atoms): 453 s on 16 vCPUs (AMD EPYC).", "relaxations with a learned potential, and not DFT (104 atoms): 19 s on one shared H100.", "rev-vdW-DF2 relaxation of a slab, 6 runs (96 to 104 atoms): 55 to 583 s each on 16 vCPUs (AMD EPYC, Intel Xeon).", "rev-vdW-DF2 single point on a slab, with a search for lower electronic states, 3 runs (96 to 104 atoms): 29 to 465 s each on 16 vCPUs (AMD EPYC).", "r²SCAN+rVV10 single point on a slab, with a search for lower electronic states, 2 runs (96 to 104 atoms): 116 to 143 s each on 16 vCPUs (AMD EPYC).", "optB88-vdW single point on a slab, with a search for lower electronic states, 2 runs (96 to 104 atoms): 31 to 87 s each on 16 vCPUs (AMD EPYC, Intel Xeon).", "RPBE single point on a slab, with a search for lower electronic states, 2 runs (96 to 104 atoms): 21 to 45 s each on 16 vCPUs (AMD EPYC, Intel Xeon).", "rev-vdW-DF2 force constants of an adsorbate by finite differences in the DFT code, 2 runs (104 atoms): 426 to 3,042 s each on 16 vCPUs (AMD EPYC, Intel Xeon)."]}